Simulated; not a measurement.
{"formula": "MgTi2O5", "space_group": "Cmcm", "property": "vacancy", "of": {"defect": "O vacancy", "site": ["O", "8f", 0, 0.0465, 0.113], "charge": 0}, "method": {"name": "r²SCAN supercell, relaxed in a fixed cell", "program": "dft", "known_error": "In 25 pure metals the vacancy's energy was 0.3 eV from the measured one on average and up to 1.1 eV off, and O's in twelve oxides 0.8 eV and up to 1.9; no alloy or metallic compound was checked, and of magnetic compounds only two oxides, whose O vacancies were 0.3 and 0.9 eV too high."}, "notes": ["It is in a supercell of 96 atoms that repeats every 10.4 Å.", "In the compound the chemical potential of O is at most its element's, and wherever it is lower, the vacancy costs less by as much.", "This functional tends to spread electrons that may really be localised, with a distortion and a deep level, and no starting structure was made to localise one.", "Only the neutral defect was calculated, though in a crystal with a gap a charged one may cost less.", "An element's sites are numbered in the order in which the structure lists them.", "The remaining notes are on the crystal's structure and ground state.", "In a wide-gap oxide of Ti, V, Nb, Ta, Mo or W, the gap in r²SCAN is typically 0 to 15% below the measured edge of absorption, by our tests."], "caution": "Some of these results are doubtful; see the notes after them.", "structure": {"cell": {"a": 3.728, "b": 9.724, "c": 10.015}, "sites": [["Mg", "4c", 0, 0.196, 0.25], ["Ti", "8f", 0, 0.1328, 0.5672], ["O", "4c", 0, 0.7833, 0.25], ["O", "8f", 0, 0.0465, 0.113], ["O", "8f", 0, 0.3137, 0.0623]], "relaxed_in": "r²SCAN", "starting_structure": "a calculated one from the Materials Project"}, "values": {"formation_energy_with_its_atom_put_in_its_element_eV": 5.68, "the_same_with_no_atom_moved_eV": 6.13, "element_as": "O₂ molecules", "change_of_net_moment_muB": 0.0}, "ground_state": {"method": "r²SCAN", "program": "dft", "energy_above_hull_meV_per_atom": 0, "magnetic_order": "none"}, "notes_on_the_results": {"notes": ["Of the sites that DFT relaxed, the cheapest is O2.", "Relaxing moves the nearest atoms: 2 Ti by 0.22 to 0.41 Å outwards; 1 Mg by 0.22 Å outwards. The only distance that shortens by 0.4 Å or more, to under 3.6 Å, is O–O, from 3.92 to 3.42 Å.", "The crystal's gap in r²SCAN is 3.26 eV, and the vacancy leaves 2.0 electrons in the conduction band or near it. Electrons or holes crowd the band of so small a cell, and an estimate of that, 0.16 eV, has been taken off the energy. Even so, the vacancy's energy can lie 0.5 eV from a lone one's.", "A learned potential (PET-OMat) gave DFT its first guesses, and found no other low minimum by pushing the atoms around this vacancy. Also relaxed: O3, 0.10 eV higher (its largest move is O's 0.09 Å and its highest filled level lies about 2.7 eV above the valence band); O2 from the undistorted crystal, 0.28 eV higher (its largest move is O's 0.14 Å and its highest filled level lies about 3.0 eV above the valence band); O1, 0.42 eV higher (its largest move is Ti's 0.29 Å and its highest filled level lies about 3.4 eV above the valence band)."]}, "run_times": {"this_property": ["The learned potential PET-OMat, relaxations of a supercell with a vacancy (95 atoms, 3 defect positions): 74 s on 16 vCPUs (AMD EPYC).", "r²SCAN relaxation in a fixed cell, 7 runs (8 k-points): from 2.4 min (96 atoms, 5 steps) to 10 min (95 atoms, spin-polarised, 4 steps) on 16 vCPUs, summing to 37 min.", "r²SCAN single point, 13 runs (95 atoms): from 30 s (8 k-points) to 8.9 min (8 k-points, spin-polarised) on 16 vCPUs, summing to 32 min.", "r²SCAN single point, 2 runs (16 atoms): 13 s (48 k-points) and 25 s (108 k-points) on 4 vCPUs.", "Together these used 19 vCPU-hours.", "Its runs, timed or not, include those on the perfect crystal, but not any shared ones behind its element's energy."]}}